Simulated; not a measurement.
{"formula": "Cs2RbVO4", "space_group": "P2_1/m", "property": "relaxed structure and formation energy", "method": {"name": "r²SCAN", "program": "dft", "known_error": "On oxides and halides in our tests, it missed measured formation enthalpies by 0.07 eV per atom and volumes by 1% on average. Its competing phases and elements may have used any of our builds. Put on one zero, their energies agreed within 0.13 meV per atom in nine of ten, but about one magnetic run in fifty ended in another state."}, "notes": ["A learned potential took the relaxation's first steps, and DFT finished it. No distortion of lower symmetry was looked for, except any that an order of spins or orbitals brings, so the crystal may be unstable against one.", "The hull is built from a list of measured and predicted phases of these elements, in the same method. Most of those were relaxed by a learned potential and then loosely by DFT, which in a few left the potential's cell as it was.", "In our tests the cohesive energies of 22 transition metals missed by 0.4 eV per atom on average, and a compound carries its elements' errors in proportion.", "A label such as Cs1 counts that element's sites, in the structure's order.", "The formation energy is relative to bcc Cs, bcc Rb, bcc V and O₂ molecules.", "Our list of phases has no other structure of this formula, so none was compared.", "In a chromate or an alkali metal's vanadate, the gap in r²SCAN can be too wide, as four were by 15 to 23% in our tests."], "structure": {"cell": {"a": 6.868, "b": 6.436, "c": 8.268, "beta": 90.98}, "sites": [["Cs", "2e", 0.0829, 0.25, 0.173], ["Cs", "2e", 0.6816, 0.25, 0.4913], ["Rb", "2e", 0.6083, 0.25, 0.9579], ["V", "2e", 0.1798, 0.25, 0.7254], ["O", "2e", 0.198, 0.25, 0.52], ["O", "2e", 0.9405, 0.25, 0.784], ["O", "4f", 0.2942, 0.0334, 0.8045]], "relaxed_in": "r²SCAN", "before_relaxation": {"source": "a guess, made by putting other elements into another crystal's structure, and relaxing or resizing it with learned potentials", "space_group": "P2_1/m", "cell": {"a": 6.947, "b": 6.452, "c": 8.248, "beta": 92.3}, "sites": [["Cs", "2e", 0.0867, 0.25, 0.1708], ["Cs", "2e", 0.6812, 0.25, 0.4799], ["Rb", "2e", 0.6095, 0.25, 0.9516], ["V", "2e", 0.1731, 0.25, 0.7272], ["O", "2e", 0.1985, 0.25, 0.5212], ["O", "2e", 0.9334, 0.25, 0.7764], ["O", "4f", 0.2842, 0.033, 0.8121]]}}, "values": {"formation_energy_eV_per_atom": -2.35, "energy_above_hull_meV_per_atom": 4, "cohesive_energy_eV_per_atom": 4.62, "band_gap_eV": 4.33, "gap_is_direct": false, "least_direct_gap_eV": 4.37, "density_g_per_cm3": 4.24, "volume_Å3_per_atom": 22.84, "magnetic_order": "none", "dimensions_of_bonding": 3, "is_polar": false, "nearest_neighbours_Å": {"V–O": 1.71, "Rb–O": 2.72, "Cs–O": 2.96}, "neighbours": {"Cs1": "8 O at 2.96 to 3.67 Å and 1 Rb at 3.69 Å", "Cs2": "7 O at 2.98 to 3.55 Å [2 more O at 4.00 Å]", "Rb": "5 O (1 at 2.72, 2 at 2.76 and 2 at 2.85 Å) [distorted RbO₅ square pyramid]", "V": "4 O (1 at 1.71 and 3 at 1.72 Å) [VO₄ tetrahedron]", "O1": "1 V at 1.71 Å and 5 Cs (1 at 2.96 and 4 at 3.32 to 3.55 Å)", "O2": "1 V at 1.72 Å, 1 Rb at 2.72 Å and 4 Cs (1 at 2.98, 2 at 3.24 and 1 at 3.35 Å)", "O3": "1 V at 1.72 Å, 2 Rb at 2.76 and 2.85 Å and 3 Cs (1 at 3.06, 1 at 3.18 and 1 at 3.67 Å)"}, "shortest_distances_of_other_pairs_Å": {"Rb–V": 3.49, "Rb–Rb": 3.62, "Cs–V": 3.77, "Cs–Cs": 3.84}, "lowest_mixture_of_other_formulas": [{"formula": "Cs3VO4", "space_group": "Pnma", "share_of_atoms": 0.667, "formation_energy_eV_per_atom": -2.356, "structure_is_by_analogy": true}, {"formula": "Rb3VO4", "space_group": "Pnma", "share_of_atoms": 0.333, "formation_energy_eV_per_atom": -2.35, "structure_is_from": "Alexandria"}], "energy_above_that_mixture_meV_per_atom": 4}, "notes_on_the_results": {"notes": ["The relaxed crystal is itself among the listed phases, one built by analogy with a form of Cs₂NaVO₄.", "No moments survive from a start with parallel spins.", "The band gap is indirect, from a point near k = (0.35, 0.34, −0.1) to the zone-boundary point k = (0.5, 0, −0.5). The least direct gap lies at the zone-boundary point k = (0.5, 0, −0.5). Here k is in the reciprocal axes of the conventional cell."]}, "run_times": {"relaxation_and_ground_state": ["The learned potential PET-OMat, first guess at the structure, which DFT may not use (16 atoms): 9 s on 4 vCPUs (Intel Xeon).", "r²SCAN single point (16 atoms, 24 k-points, spin-polarised): 15 s on 4 vCPUs (AMD EPYC).", "r²SCAN single point (16 atoms, 120 k-points): 8 s on 16 vCPUs (AMD EPYC).", "r²SCAN relaxation (16 atoms, 24 k-points, 7 steps): 7 s on 16 vCPUs (AMD EPYC).", "r²SCAN single point with band energies, 2 runs (16 atoms, 36 k-points): 8 s (bands at 30 k-points) and 9 s (bands at 86 k-points) on 16 vCPUs (AMD EPYC).", "r²SCAN single point with band energies (16 atoms, 36 k-points, bands at 17 k-points): 14 s on 4 vCPUs (AMD EPYC).", "Together these used 11 vCPU-minutes."]}}